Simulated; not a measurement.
{"formula": "Zr3GaO", "space_group": "Cmcm", "property": "shifts of the vibrations at Γ with pressure", "method": {"name": "harmonic modes at Γ, from force constants by perturbation theory in r²SCAN, in cells with 2% less and more volume, with the shape and atoms relaxed", "program": "The DFT code, with our own scripts for the modes and their slopes", "known_error": "In our only test on a metal, Sb, the slope was nearly twice the measured one, while in 14 insulators without moments, half of 62 measured slopes, all under 10 cm⁻¹ per GPa, were met within 0.4."}, "notes": ["A Grüneisen parameter is −d ln ν/d ln V, and a slope is that times the frequency over the bulk modulus, both at zero pressure and 0 K.", "In our tests, two codes' Grüneisen parameters differed by up to 0.15 for lines above 170 cm⁻¹, and mostly by up to 0.4 for those from 90 to 150, and none under 90 was compared. For a line near 90 cm⁻¹ that pressure softens fast, they were −5.9 and −4.4.", "In our tests on 20 non-magnetic metals in r²SCAN, 1.5 times the k-points along each axis changed the highest line's Grüneisen parameter by 3% or less in 18, and by 10 and 14% in the other two.", "The k-points can move a metal's low modes far: in our tests a denser mesh raised one by half in one metal, and made a large imaginary one real in another."], "caution": "Some of these results are doubtful; see the notes after them.", "structure": {"cell": {"a": 3.482, "b": 11.176, "c": 8.711}, "sites": [["Zr", "4c", 0, 0.0546, 0.25], ["Zr", "8f", 0, 0.368, 0.0502], ["Ga", "4c", 0, 0.7471, 0.25], ["O", "4a", 0, 0, 0]], "relaxed_in": "r²SCAN", "starting_structure": "a calculated one from the Alexandria database"}, "values": {"highest_mode_slope_cm-1_per_GPa": 5.8, "highest_mode_gruneisen_parameter": 1.99, "least_gruneisen_parameter_of_modes_from_50_cm-1": 0.8, "modes": [{"frequency_cm-1": 112, "symmetry": "B1g", "allowed_in": "Raman", "gruneisen_parameter": 1.8, "slope_cm-1_per_GPa": 1.3, "kinetic_energy_and_motion": "Zr 66%, Ga 34%"}, {"frequency_cm-1": 114, "symmetry": "B1u", "allowed_in": "infrared", "gruneisen_parameter": 0.8, "slope_cm-1_per_GPa": 0.6, "kinetic_energy_and_motion": "Zr 87%"}, {"frequency_cm-1": 119, "symmetry": "Ag", "allowed_in": "Raman", "gruneisen_parameter": 1.0, "slope_cm-1_per_GPa": 0.8, "kinetic_energy_and_motion": "Zr 53%, Ga 47%"}, {"frequency_cm-1": 127, "symmetry": "Au", "allowed_in": "neither Raman nor infrared", "gruneisen_parameter": 1.2, "slope_cm-1_per_GPa": 1.0, "kinetic_energy_and_motion": "Zr 96%"}, {"frequency_cm-1": 139, "symmetry": "Ag", "allowed_in": "Raman", "gruneisen_parameter": 1.6, "slope_cm-1_per_GPa": 1.4, "kinetic_energy_and_motion": "Zr 100%"}, {"frequency_cm-1": 144, "symmetry": "B3g", "allowed_in": "Raman", "gruneisen_parameter": 2.4, "slope_cm-1_per_GPa": 2.2, "kinetic_energy_and_motion": "Zr 76%, Ga 24%"}, {"frequency_cm-1": 151, "symmetry": "B2g", "allowed_in": "Raman", "gruneisen_parameter": 2.2, "slope_cm-1_per_GPa": 2.2, "kinetic_energy_and_motion": "Zr 100%"}, {"frequency_cm-1": 165, "symmetry": "B2u", "allowed_in": "infrared", "gruneisen_parameter": 1.5, "slope_cm-1_per_GPa": 1.7, "kinetic_energy_and_motion": "Zr 79%, Ga 20%"}, {"frequency_cm-1": 168, "symmetry": "B1g", "allowed_in": "Raman", "gruneisen_parameter": 1.7, "slope_cm-1_per_GPa": 1.9, "kinetic_energy_and_motion": "Zr 89%"}, {"frequency_cm-1": 172, "symmetry": "B2u", "allowed_in": "infrared", "gruneisen_parameter": 1.27, "slope_cm-1_per_GPa": 1.4, "kinetic_energy_and_motion": "Zr 90%"}, {"frequency_cm-1": 175, "symmetry": "B3g", "allowed_in": "Raman", "gruneisen_parameter": 1.46, "slope_cm-1_per_GPa": 1.7, "kinetic_energy_and_motion": "Zr 90%"}, {"frequency_cm-1": 179, "symmetry": "B1u", "allowed_in": "infrared", "gruneisen_parameter": 1.07, "slope_cm-1_per_GPa": 1.3, "kinetic_energy_and_motion": "Zr 72%, Ga 20%"}, {"frequency_cm-1": 194, "symmetry": "B3u", "allowed_in": "infrared", "gruneisen_parameter": 1.57, "slope_cm-1_per_GPa": 2.0, "kinetic_energy_and_motion": "Ga 61%, Zr 38%"}, {"frequency_cm-1": 195, "symmetry": "B3g", "allowed_in": "Raman", "gruneisen_parameter": 1.88, "slope_cm-1_per_GPa": 2.4, "kinetic_energy_and_motion": "Ga 56%, Zr 44%"}, {"frequency_cm-1": 200, "symmetry": "B3u", "allowed_in": "infrared", "gruneisen_parameter": 1.41, "slope_cm-1_per_GPa": 1.9, "kinetic_energy_and_motion": "Zr 80%, Ga 20%"}, {"frequency_cm-1": 201, "symmetry": "Ag", "allowed_in": "Raman", "gruneisen_parameter": 2.27, "slope_cm-1_per_GPa": 3.0, "kinetic_energy_and_motion": "Zr 98%"}, {"frequency_cm-1": 210, "symmetry": "B1g", "allowed_in": "Raman", "gruneisen_parameter": 1.6, "slope_cm-1_per_GPa": 2.2, "kinetic_energy_and_motion": "Ga 55%, Zr 45%"}, {"frequency_cm-1": 219, "symmetry": "B2u", "allowed_in": "infrared", "gruneisen_parameter": 1.58, "slope_cm-1_per_GPa": 2.3, "kinetic_energy_and_motion": "Ga 52%, Zr 48%"}, {"frequency_cm-1": 232, "symmetry": "Ag", "allowed_in": "Raman", "gruneisen_parameter": 1.66, "slope_cm-1_per_GPa": 2.5, "kinetic_energy_and_motion": "Ga 51%, Zr 49%"}, {"frequency_cm-1": 232, "symmetry": "B1u", "allowed_in": "infrared", "gruneisen_parameter": 1.79, "slope_cm-1_per_GPa": 2.7, "kinetic_energy_and_motion": "Ga 53%, Zr 46%"}, {"frequency_cm-1": 240, "symmetry": "B3g", "allowed_in": "Raman", "gruneisen_parameter": 1.94, "slope_cm-1_per_GPa": 3.1, "kinetic_energy_and_motion": "Zr 90%"}, {"frequency_cm-1": 364, "symmetry": "B1u", "allowed_in": "infrared", "gruneisen_parameter": 2.17, "slope_cm-1_per_GPa": 5.2, "kinetic_energy_and_motion": "O 91%; stretches Zr–O"}, {"frequency_cm-1": 370, "symmetry": "Au", "allowed_in": "neither Raman nor infrared", "gruneisen_parameter": 2.49, "slope_cm-1_per_GPa": 6.1, "kinetic_energy_and_motion": "O 96%; stretches Zr–O"}, {"frequency_cm-1": 377, "symmetry": "B2u", "allowed_in": "infrared", "gruneisen_parameter": 2.01, "slope_cm-1_per_GPa": 5.0, "kinetic_energy_and_motion": "O 95%; stretches Zr–O"}, {"frequency_cm-1": 379, "symmetry": "B3u", "allowed_in": "infrared", "gruneisen_parameter": 2.46, "slope_cm-1_per_GPa": 6.1, "kinetic_energy_and_motion": "O 94%; stretches Zr–O"}, {"frequency_cm-1": 420, "symmetry": "B1u", "allowed_in": "infrared", "gruneisen_parameter": 2.21, "slope_cm-1_per_GPa": 6.1, "kinetic_energy_and_motion": "O 90%; stretches Zr–O"}, {"frequency_cm-1": 439, "symmetry": "B2u", "allowed_in": "infrared", "gruneisen_parameter": 1.99, "slope_cm-1_per_GPa": 5.8, "kinetic_energy_and_motion": "O 97%; stretches Zr–O"}], "bulk_modulus_GPa": 152, "percent_change_of_axes_for_1_percent_of_volume": {"a": 0.29, "b": 0.42, "c": 0.29}}, "ground_state": {"method": "r²SCAN", "program": "dft", "energy_above_hull_meV_per_atom": 0, "magnetic_order": "none"}, "notes_on_the_results": {"notes": ["If it's really a metal, free electrons largely hide the infrared lines.", "A separate calculation of its harmonic spectrum, by frozen waves, found no imaginary mode at its own wavevectors."]}, "run_times": {"this_property": ["r²SCAN relaxation in a fixed cell, 3 runs (10 atoms, 576 k-points, 4 steps): 18 to 27 s each on 16 vCPUs (AMD EPYC), summing to 69 s.", "r²SCAN relaxation in a fixed cell (10 atoms, 576 k-points, 3 steps): 57 s on 4 vCPUs (AMD EPYC).", "r²SCAN relaxation in a fixed cell, 4 runs (10 atoms, 576 k-points, 2 steps): 8 to 16 s each on 16 vCPUs, summing to 48 s.", "r²SCAN DFPT Γ-point phonons with their ground state, 3 runs (10 atoms, 576 k-points): 9.4 to 16 min each on 16 vCPUs, summing to 35 min.", "Together these used 9.8 vCPU-hours."]}}